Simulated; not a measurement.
{"series": "Ions by the loss of F from MoF4X, in the gas", "what_changes": "the ligand X", "about": "These values are gathered from the members' own records, and the series may have further members that aren't given here. A pair of members is compared in the methods that have both. The methods disagree on it if two put it in opposite orders, each by more than any stated margin, and it's otherwise too close to tell if one is within that margin. Signs are counted likewise. A percentage is null where the mean size is within the margin. Agreement between methods doesn't show that they're right.", "quantities": [{"quantity": "the threshold at 0 K of dissociative attachment, with the electron on what is lost, in eV", "methods_and_checks": ["A threshold is the least energy that an electron has to bring for the parts at rest, with no barrier or resonance calculated, and a negative one means that the step gives out energy. Single points in PySCF, in a triple-zeta basis with diffuse functions (quadruple zeta for CCSD(T)), on ωB97X-D3(BJ) structures, with a shared spin–orbit shift and, unless the value is vertical, zero-point energy. A member may never have been made. Each ion has the lowest form that any start reached. Other isomers weren't searched for, and may lie lower. Thresholds of attachment aren't checked against measurements."], "members": [{"member": "e⁻ + MoHF4 → MoHF3 + F⁻ (X = H)", "ωB97M-V": 0.45, "PBE0-D3(BJ)": 0.52, "r²SCAN-D4": 0.82, "B2GP-PLYP-D3(BJ)": 0.48, "CCSD(T)": 0.49}, {"member": "e⁻ + MoMeF4 → MoMeF3 + F⁻ (X = Me)", "ωB97M-V": 0.72, "PBE0-D3(BJ)": 0.78, "r²SCAN-D4": 1.09, "B2GP-PLYP-D3(BJ)": 0.74, "CCSD(T)": 0.76}, {"member": "e⁻ + MoF5 → MoF4 + F⁻ (X = F)", "ωB97M-V": 0.62, "PBE0-D3(BJ)": 0.7, "r²SCAN-D4": 1.06, "B2GP-PLYP-D3(BJ)": 0.65, "CCSD(T)": 0.67}, {"member": "e⁻ + MoF4Cl → MoF3Cl + F⁻ (X = Cl)", "ωB97M-V": 0.46, "PBE0-D3(BJ)": 0.55, "r²SCAN-D4": 0.9, "B2GP-PLYP-D3(BJ)": 0.54, "CCSD(T)": 0.54}, {"member": "e⁻ + MoF4(NH2) → MoF3(NH2) + F⁻ (X = NH2, amido)", "ωB97M-V": 1.21, "PBE0-D3(BJ)": 1.3, "r²SCAN-D4": 1.62, "B2GP-PLYP-D3(BJ)": 1.29, "CCSD(T)": 1.31}, {"member": "e⁻ + MoF4(OH) → MoF3(OH) + F⁻ (X = OH, hydroxo)", "ωB97M-V": 0.91, "PBE0-D3(BJ)": 1.0, "r²SCAN-D4": 1.35, "B2GP-PLYP-D3(BJ)": 0.98, "CCSD(T)": 0.99}], "agreement": {"margin": 0.05, "all methods": {"on_each_member's_sign": {"agree": 6, "disagree": 0}, "on_each_pair's_order": {"agree": 13, "disagree": 0, "too_close_to_tell": 2}}, "PBE0-D3(BJ) against ωB97M-V": {"on_each_member's_sign": {"agree": 6, "disagree": 0}, "on_each_pair's_order": {"agree": 14, "disagree": 0, "too_close_to_tell": 1}, "mean_difference": 0.08, "mean_absolute_difference_as_percent_of_the_mean_size": 11.0, "mean_absolute_difference_in_changes_between_members_as_percent_of_their_mean_size": 4.2}, "r²SCAN-D4 against ωB97M-V": {"on_each_member's_sign": {"agree": 6, "disagree": 0}, "on_each_pair's_order": {"agree": 13, "disagree": 0, "too_close_to_tell": 2}, "mean_difference": 0.412, "mean_absolute_difference_as_percent_of_the_mean_size": 56.5, "mean_absolute_difference_in_changes_between_members_as_percent_of_their_mean_size": 11.2}, "B2GP-PLYP-D3(BJ) against ωB97M-V": {"on_each_member's_sign": {"agree": 6, "disagree": 0}, "on_each_pair's_order": {"agree": 14, "disagree": 0, "too_close_to_tell": 1}, "mean_difference": 0.0517, "mean_absolute_difference_as_percent_of_the_mean_size": 7.1, "mean_absolute_difference_in_changes_between_members_as_percent_of_their_mean_size": 9.3}, "CCSD(T) against ωB97M-V": {"on_each_member's_sign": {"agree": 6, "disagree": 0}, "on_each_pair's_order": {"agree": 14, "disagree": 0, "too_close_to_tell": 1}, "mean_difference": 0.065, "mean_absolute_difference_as_percent_of_the_mean_size": 8.9, "mean_absolute_difference_in_changes_between_members_as_percent_of_their_mean_size": 8.6}}}, {"quantity": "the threshold at 0 K of dissociative ionisation, in eV", "methods_and_checks": ["A threshold is the least energy that an electron has to bring for the parts at rest, with no barrier or resonance calculated, and a negative one means that the step gives out energy. Single points in PySCF, in a triple-zeta basis with diffuse functions (quadruple zeta for CCSD(T)), on ωB97X-D3(BJ) structures, with a shared spin–orbit shift and, unless the value is vertical, zero-point energy. A member may never have been made. Each ion has the lowest form that any start reached. Other isomers weren't searched for, and may lie lower. The check that follows covers only the members that are marked as within it. On 16 measured thresholds of dissociative ionisation (of halomethanes, three hydrides and three carbonyls), ωB97M-V is off by a mean of 0.25 eV (2.1%), which passes the limit of 3% that was set beforehand, as do its trends."], "members": [{"member": "e⁻ + MoHF4 → MoHF3⁺ + F + 2 e⁻ (X = H)", "ωB97M-V": 13.35, "PBE0-D3(BJ)": 13.27, "r²SCAN-D4": 13.44, "B2GP-PLYP-D3(BJ)": 13.33, "CCSD(T)": 13.38}, {"member": "e⁻ + MoMeF4 → MoMeF3⁺ + F + 2 e⁻ (X = Me)", "ωB97M-V": 12.86, "PBE0-D3(BJ)": 12.74, "r²SCAN-D4": 12.9, "B2GP-PLYP-D3(BJ)": 12.84, "CCSD(T)": 12.92}, {"member": "e⁻ + MoF5 → MoF4⁺ + F + 2 e⁻ (X = F)", "ωB97M-V": 13.51, "PBE0-D3(BJ)": 13.41, "r²SCAN-D4": 13.54, "B2GP-PLYP-D3(BJ)": 13.47, "CCSD(T)": 13.54}, {"member": "e⁻ + MoF4Cl → MoF3Cl⁺ + F + 2 e⁻ (X = Cl)", "ωB97M-V": 13.2, "PBE0-D3(BJ)": 13.07, "r²SCAN-D4": 13.22, "B2GP-PLYP-D3(BJ)": 13.12, "CCSD(T)": 13.21}, {"member": "e⁻ + MoF4(NH2) → MoF3(NH2)⁺ + F + 2 e⁻ (X = NH2, amido)", "ωB97M-V": 12.78, "PBE0-D3(BJ)": 12.63, "r²SCAN-D4": 12.8, "B2GP-PLYP-D3(BJ)": 12.74, "CCSD(T)": 12.79}], "agreement": {"margin": 0.05, "all methods": {"on_each_member's_sign": {"agree": 5, "disagree": 0}, "on_each_pair's_order": {"agree": 10, "disagree": 0}}, "PBE0-D3(BJ) against ωB97M-V": {"on_each_member's_sign": {"agree": 5, "disagree": 0}, "on_each_pair's_order": {"agree": 10, "disagree": 0}, "mean_difference": -0.116, "mean_absolute_difference_as_percent_of_the_mean_size": 0.9, "mean_absolute_difference_in_changes_between_members_as_percent_of_their_mean_size": 8.7}, "r²SCAN-D4 against ωB97M-V": {"on_each_member's_sign": {"agree": 5, "disagree": 0}, "on_each_pair's_order": {"agree": 10, "disagree": 0}, "mean_difference": 0.04, "mean_absolute_difference_as_percent_of_the_mean_size": 0.3, "mean_absolute_difference_in_changes_between_members_as_percent_of_their_mean_size": 8.2}, "B2GP-PLYP-D3(BJ) against ωB97M-V": {"on_each_member's_sign": {"agree": 5, "disagree": 0}, "on_each_pair's_order": {"agree": 10, "disagree": 0}, "mean_difference": -0.04, "mean_absolute_difference_as_percent_of_the_mean_size": 0.3, "mean_absolute_difference_in_changes_between_members_as_percent_of_their_mean_size": 7.2}, "CCSD(T) against ωB97M-V": {"on_each_member's_sign": {"agree": 5, "disagree": 0}, "on_each_pair's_order": {"agree": 10, "disagree": 0}, "mean_difference": 0.028, "mean_absolute_difference_as_percent_of_the_mean_size": 0.2, "mean_absolute_difference_in_changes_between_members_as_percent_of_their_mean_size": 6.2}}}, {"quantity": "the threshold at 0 K of dissociative attachment, with the electron on what remains, in eV", "methods_and_checks": ["A threshold is the least energy that an electron has to bring for the parts at rest, with no barrier or resonance calculated, and a negative one means that the step gives out energy. Single points in PySCF, in a triple-zeta basis with diffuse functions (quadruple zeta for CCSD(T)), on ωB97X-D3(BJ) structures, with a shared spin–orbit shift and, unless the value is vertical, zero-point energy. A member may never have been made. Each ion has the lowest form that any start reached. Other isomers weren't searched for, and may lie lower. Thresholds of attachment aren't checked against measurements."], "members": [{"member": "e⁻ + MoHF4 → MoHF3⁻ + F (X = H)", "ωB97M-V": 2.3, "PBE0-D3(BJ)": 2.34, "r²SCAN-D4": 2.8, "B2GP-PLYP-D3(BJ)": 2.4, "CCSD(T)": 2.33}, {"member": "e⁻ + MoMeF4 → MoMeF3⁻ + F (X = Me)", "ωB97M-V": 2.7, "PBE0-D3(BJ)": 2.76, "r²SCAN-D4": 3.23, "B2GP-PLYP-D3(BJ)": 2.81, "CCSD(T)": 2.73}, {"member": "e⁻ + MoF5 → MoF4⁻ + F (X = F)", "note": "CCSD(T) is unsure, since its triples move it by 0.65 eV for this value.", "ωB97M-V": 1.5, "PBE0-D3(BJ)": 1.6, "r²SCAN-D4": 2.13, "B2GP-PLYP-D3(BJ)": 1.61, "CCSD(T)": 1.47}, {"member": "e⁻ + MoF4Cl → MoF3Cl⁻ + F (X = Cl)", "note": "CCSD(T) is unsure, since its triples move it by 0.69 eV for this value.", "ωB97M-V": 1.28, "PBE0-D3(BJ)": 1.41, "r²SCAN-D4": 1.94, "B2GP-PLYP-D3(BJ)": 1.47, "CCSD(T)": 1.31}, {"member": "e⁻ + MoF4(NH2) → MoF3(NH2)⁻ + F (X = NH2, amido)", "note": "CCSD(T) is unsure, since its triples move it by 0.61 eV for this value.", "ωB97M-V": 2.94, "PBE0-D3(BJ)": 3.04, "r²SCAN-D4": 3.5, "B2GP-PLYP-D3(BJ)": 3.09, "CCSD(T)": 2.98}], "agreement": {"margin": 0.05, "all methods": {"on_each_member's_sign": {"agree": 5, "disagree": 0}, "on_each_pair's_order": {"agree": 10, "disagree": 0}}, "PBE0-D3(BJ) against ωB97M-V": {"on_each_member's_sign": {"agree": 5, "disagree": 0}, "on_each_pair's_order": {"agree": 10, "disagree": 0}, "mean_difference": 0.086, "mean_absolute_difference_as_percent_of_the_mean_size": 4.0, "mean_absolute_difference_in_changes_between_members_as_percent_of_their_mean_size": 4.9}, "r²SCAN-D4 against ωB97M-V": {"on_each_member's_sign": {"agree": 5, "disagree": 0}, "on_each_pair's_order": {"agree": 10, "disagree": 0}, "mean_difference": 0.576, "mean_absolute_difference_as_percent_of_the_mean_size": 26.9, "mean_absolute_difference_in_changes_between_members_as_percent_of_their_mean_size": 9.3}, "B2GP-PLYP-D3(BJ) against ωB97M-V": {"on_each_member's_sign": {"agree": 5, "disagree": 0}, "on_each_pair's_order": {"agree": 10, "disagree": 0}, "mean_difference": 0.132, "mean_absolute_difference_as_percent_of_the_mean_size": 6.2, "mean_absolute_difference_in_changes_between_members_as_percent_of_their_mean_size": 4.9}, "CCSD(T) against ωB97M-V": {"on_each_member's_sign": {"agree": 5, "disagree": 0}, "on_each_pair's_order": {"agree": 10, "disagree": 0}, "mean_difference": 0.02, "mean_absolute_difference_as_percent_of_the_mean_size": 1.5, "mean_absolute_difference_in_changes_between_members_as_percent_of_their_mean_size": 3.1}}}]}